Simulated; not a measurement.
{"formula": "YMg15", "space_group": "P-6m2", "property": "electric field gradients and quadrupole couplings", "method": {"name": "r²SCAN", "program": "dft", "known_error": "In our tests on 74 crystals, 83 quadrupole couplings of various elements lay typically 10% from the measured ones, and within 25% four times in five, though small ones can be far off."}, "notes": ["The gradients are for atoms at rest. Vzz is the tensor's principal value of largest size. A coupling is the size of eQVzz/h, for the isotope's tabulated quadrupole moment Q (Stone, IAEA, INDC(NDS)-0833, 2021). A site's number counts its element's sites in the structure's order."], "caution": "Some of these results are doubtful; see the notes after them.", "structure": {"cell": {"a": 6.492, "c": 10.284}, "sites": [["Y", "1a", 0, 0, 0], ["Mg", "1b", 0, 0, 0.5], ["Mg", "2h", "1/3", "2/3", 0.2418], ["Mg", "3j", 0.506, 0.494, 0], ["Mg", "3k", 0.4981, 0.5019, 0.5], ["Mg", "6n", 0.833, 0.167, 0.2551]], "relaxed_in": "r²SCAN", "starting_structure": "a calculated one from the Materials Project"}, "values": {"sites": {"Y": {"Vzz_1e21_V_per_m2": 2.8, "asymmetry": 0.0}, "Mg1": {"Vzz_1e21_V_per_m2": 0.35, "asymmetry": 0.0, "Vzz_axis": "along c", "isotope": "25Mg", "quadrupole_coupling_size_MHz": 1.7, "highest_NQR_line_MHz": 0.51}, "Mg2": {"Vzz_1e21_V_per_m2": -0.17, "asymmetry": 0.0, "Vzz_axis": "along c", "isotope": "25Mg", "quadrupole_coupling_size_MHz": 0.795, "highest_NQR_line_MHz": 0.238}, "Mg3": {"Vzz_1e21_V_per_m2": -1.19, "asymmetry": 0.03, "Vzz_axis": "at right angles to c (towards a neighbouring Y)", "isotope": "25Mg", "quadrupole_coupling_size_MHz": 5.72, "highest_NQR_line_MHz": 1.72}, "Mg4": {"Vzz_1e21_V_per_m2": 0.3, "asymmetry": 0.12, "Vzz_axis": "at right angles to c", "isotope": "25Mg", "quadrupole_coupling_size_MHz": 1.46, "highest_NQR_line_MHz": 0.437}, "Mg5": {"Vzz_1e21_V_per_m2": -0.44, "asymmetry": 0.29, "Vzz_axis": "towards a neighbouring Y", "isotope": "25Mg", "quadrupole_coupling_size_MHz": 2.1, "highest_NQR_line_MHz": 0.619}}}, "ground_state": {"method": "r²SCAN", "program": "dft", "energy_above_hull_meV_per_atom": 25, "magnetic_order": "none"}, "notes_on_the_results": {"notes": ["At Mg1, a coarser mesh of k-points changes the gradient by 5%.", "At Mg2, a coarser mesh of k-points changes the gradient by 9%.", "At Y, a coarser mesh of k-points may change the gradient by up to a quarter, or by 0.04 × 10²¹ V/m² where it is small."]}, "run_times": {"this_property": ["r²SCAN single point with electric field gradients (16 atoms, 700 k-points): 17 s on 16 vCPUs (AMD EPYC).", "r²SCAN single point with electric field gradients (16 atoms, 320 k-points): 25 s on 4 vCPUs (AMD EPYC).", "Together these used 6.2 vCPU-minutes."]}}